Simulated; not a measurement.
{"formula": "BaHo2ZnO5", "space_group": "Pnma", "property": "the electronic and static permittivities, Born charges and optical vibrations at Γ", "method": {"name": "the dielectric response, starting from the crystal as relaxed in r²SCAN", "program": "our DFT code", "run_in": "r²SCAN", "as_run": ["Our DFT code calculated the response to a field and the vibrations at Γ by perturbation theory in r²SCAN, for the relaxed crystal."], "by_quantity": ["birefringence: r²SCAN, of the electrons alone, at long wavelengths; in size", "refractive index: r²SCAN, of the electrons alone, at long wavelengths"], "in_general": "Perturbation theory gives the electronic permittivity and, except in most magnets, the Born charges. Where it can't take the ground state's functional, another stands in. Harmonic vibrations give the ions' part. Against measurements, r²SCAN's electronic permittivity was typically 5% off (HSE06's 2%), at worst 31% high or 66% low, and the top frequency 3%. Across 120 crystals, r²SCAN's static permittivity was typically 4% off below 20, and 21% above. Our DFT code gives the electrons' response and force constants. A repeat uses VASP. Our own scripts take slopes where runs give only forces or Berry phases, impose symmetry and sum rules, find the modes, and apply Gonze and Lee's formulas.", "caveats": ["Our PAW files hold the 4f electrons of Ho in the core, as those of a trivalent ion, so its 4f moments and levels are left out unless a method treats that shell by name."]}, "notes": ["Our DFT code calculated the response to a field and the vibrations at Γ by perturbation theory in r²SCAN, for the relaxed crystal."], "structure": {"cell": {"a": 12.267, "b": 5.682, "c": 7.028}, "sites": [["Ba", "4c", 0.1005, 0.25, 0.0775], ["Ho", "4c", 0.2079, 0.25, 0.6205], ["Ho", "4c", 0.4255, 0.25, 0.9006], ["Zn", "4c", 0.3492, 0.25, 0.309], ["O", "4c", 0.3988, 0.25, 0.5758], ["O", "8d", 0.0658, 0.5021, 0.6651], ["O", "8d", 0.2247, 0.0008, 0.3594]], "relaxed_in": "r²SCAN", "starting_structure": "a measured one from the Crystallography Open Database"}, "values": {"electronic_permittivity": 4.21, "static_permittivity": 18.6, "refractive_index": 2.052, "birefringence": 0.02, "lowest_optical_vibration_at_Γ_in_cm⁻¹": 55, "highest_vibration_at_Γ_without_the_longitudinal_shift_in_cm⁻¹": 610, "highest_vibration_at_Γ_with_the_longitudinal_shift_in_cm⁻¹": 610}, "notes_on_the_results": {"notes": ["Electronic permittivity ε∞, with the ions held: 4.25 along a, 4.21 along b and 4.17 along c, with a mean of 4.21. Well below the gap and above the vibrations, the mean gives a refractive index of 2.052, and the birefringence is 0.020.", "Born charges in e, as means over directions, with their range over an element's sites: Ba +2.78, Ho +3.70 to +3.81, Zn +2.08, O −2.50 to −2.43.", "Static permittivity, with the ions free and the cell held: 17.7 along a, 20.2 along b and 18.0 along c, with a mean of 18.6. Of the 14.4 that the ions add to the mean, 1.95 comes from the vibration at 296 cm⁻¹ (kinetic energy 80% O and 14% Zn), 1.93 from that at 222 cm⁻¹ (90% O) and 1.92 from that at 277 cm⁻¹ (79% O and 13% Ho). The lowest vibration that adds 0.1 or more is at 73 cm⁻¹ (71% Ba and 25% Ho), and adds 0.16. The polar vibrations' mean frequency, weighted by what each adds and taken over inverse squares, is 168 cm⁻¹.", "Optical vibrations at Γ, without the longitudinal shift, run from 55 to 610 cm⁻¹, and number 105. The lowest one's kinetic energy is 53% Ho, 21% Ba and 18% O, and the highest one's 99% O. With the field that a long polar wave brings, the polar vibrations reach 608 cm⁻¹ at most, so the highest frequency is still the 610 of one that isn't polar."]}, "run_times": {"this_calculation": ["Our DFT code, r²SCAN DFPT Γ-point phonons, permittivity and Born charges with their ground state (36 atoms, 24 k-points, 96-point k-mesh for the field's response in a reduced basis): 17 min on 16 vCPUs (AMD EPYC)."]}}